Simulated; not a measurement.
{"formula": "ZrTi2Ga5", "space_group": "I4/mmm", "property": "plasma frequency and Fermi velocity", "method": {"name": "r²SCAN", "program": "The DFT code and BoltzTraP2 26.3.1", "known_error": "In our tests on 28 metals, its plasma frequencies missed the measured ones by 13% in the median and were mostly too high, most of all in the magnets Fe and FeSn, at 1.7 and 2.6 times the measured."}, "notes": ["BoltzTraP2 interpolated the bands from 387 irreducible k-points. The sums over the Fermi surface are at 300 K, without spin–orbit coupling. The plasma frequency is Drude's, unscreened. All electrons are taken to have one mean free path λ, which isn't calculated. Correlations that make electrons heavier are left out."], "structure": {"cell": {"a": 3.964, "c": 16.522}, "sites": [["Zr", "2a", 0, 0, 0], ["Ti", "4e", 0, 0, 0.2427], ["Ga", "2b", 0, 0, 0.5], ["Ga", "8g", 0, 0.5, 0.1321]], "relaxed_in": "r²SCAN", "starting_structure": "a calculated one from the Alexandria database"}, "values": {"plasma_frequency_eV": 4.05, "rms_fermi_velocity_1e5_m_per_s": 4.84, "resistivity_times_mean_free_path_1e-16_ohm_m2": 15.8, "lowest_plasma_frequency_eV": 3.17, "highest_plasma_frequency_eV": 4.42, "resistivity_times_mean_free_path_along_best_axis_1e-16_ohm_m2": 13.6, "resistivity_times_mean_free_path_along_worst_axis_1e-16_ohm_m2": 23.7}, "ground_state": {"method": "r²SCAN", "program": "dft", "energy_above_hull_meV_per_atom": 17, "magnetic_order": "none"}, "notes_on_the_results": {"notes": ["The plasma frequency is 4.42 eV in the ab plane and 3.17 along c, with a root mean square of 4.05. On their own k-mesh, these sums have 0.43 states per eV and atom at the Fermi level.", "The resistivity times λ is 13.6 × 10⁻¹⁶ Ω m² in the ab plane and 23.7 along c, with a harmonic mean of 15.8."]}, "run_times": {"this_property": ["r²SCAN single point with band energies, 2 runs (8 atoms, 400 k-points): 12 s (bands at 65 k-points) and 19 s (bands at 157 k-points) on 4 vCPUs (AMD EPYC).", "r²SCAN single point with band energies, 3 runs (8 atoms, 400 k-points): from 9 s (bands at 387 k-points) to 10 s (bands at 320 k-points) on 16 vCPUs (AMD EPYC), summing to 29 s.", "BoltzTraP2, band interpolation and Boltzmann transport, 3 runs (8 atoms, 4 bands): from 4 s (65 irreducible k-points) to 4 s (387 irreducible k-points) on 4 vCPUs (Intel Xeon), summing to 12 s.", "Together these used 11 vCPU-minutes."]}}